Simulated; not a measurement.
{"formula": "GaN", "space_group": "F-43m", "property": "barrier to an ion's migration", "of": {"ion": "Ga", "charge": 3, "mechanism": "vacancy", "path": "the easiest"}, "method": {"name": "HSE06 in a supercell, on paths from nudged elastic bands in the learned potential PET-MAD", "program": "The DFT code, with UPET 0.3.1 and ASE 3.30 for the paths", "known_error": "In our tests on 21 barriers of charged defects in insulators, nearly all of them vacancies, HSE06 missed the measured one by 0.16 eV on average and was too low in 17, where r²SCAN missed by 0.13 eV; none of those had a charge of over 2, for which supercells err more."}, "notes": ["The barrier is the least energy, above the lowest form of one isolated vacancy, at which the hops that were found join into an endless path. The energy to make the vacancy, its binding to other defects, and zero-point motion are left out.", "The potential's own figures and the size corrections come from structures that the learned potential PET-MAD relaxed and DFT didn't. The potential was trained on r²SCAN, and has no notion of charge.", "Each energy has its own size correction, for the strain between the defect and its periodic copies, which the potential finds in a cell of 324 atoms. By a sum over point charges, the charge's interaction with its copies makes the barrier too high by about 2.2 eV divided by the static permittivity, which wasn't calculated.", "HSE06 samples the supercell's whole zone with one special k-point.", "Fixed settings of the search for hops, unless a run says otherwise: BFGS relaxes the defect's forms to 0.015 eV/Å or for 150 steps, whichever comes first. Each hop is first relaxed halfway along, in up to 5 of the roomiest ways past the atoms in between. Only hops that may bear on a barrier, and a few more, get a band, by one of those ways. Another way gets one only if its middle lies below that band's top, so a lower way can be missed. A band starts with 5 to 9 images between its ends, and has springs of 1 eV/Å² and the improved tangent. FIRE moves it to 0.3 eV/Å or for 25 steps, and then, with its top image climbing and looser limits for the others, to 0.04 eV/Å or for 80 steps. A band that passes a resting place is split there. A top image that hasn't settled is then moved on its own, by BFGS. A hop is given up if its ends relax to other places, if over 0.12 eV/Å is left on its top image, or if an atom jumps over 2.2 Å between images. In a larger cell BFGS relaxes each form and saddle to 0.01 eV/Å or for 110 steps, with a saddle kept from moving along its band. Any band still running 120 minutes into the search is stopped, and so is any relaxation at 180 minutes.", "Fixed settings of DFT's correction of a hop: it takes up to 10 quasi-Newton steps, which start from the potential's force constants and move no atom over 0.2 Å. They end once the next is predicted to change the energy by under 0.02 eV, or 0.06 after the last that is allowed, and that change is added. A saddle whose first forces reach 0.15 eV/Å (rms) is also tested by a step off it, if any step is left. HSE06 takes its own such steps after the semilocal functional's, from that one's geometry and force constants wherever it has settled the cell.", "The remaining notes are on the crystal's structure and ground state.", "The gap in r²SCAN is typically 20 to 30% too narrow, by our tests."], "caution": "Some of these results are doubtful; see the notes after them.", "values": {"barrier_eV": 2.13, "path_crosses_the_crystal": "in all three directions", "hops_calculated_in_DFT": [{"between": "two Ga sites", "length_Å": 3.18, "direction": "along ⟨110⟩", "saddle_above_the_lowest_form_eV": 2.13}], "neighbours_of_the_moving_ion": {"at_the_limiting_saddle": "1 N at 1.80 Å, 4 more N at 2.26 Å and 2 Ga at 2.66 Å", "nearest_other_atom_there": "N at 3.13 Å", "nearest_N_there_had_they_not_moved": "1.49 Å", "nearest_N_when_it_is_on_its_lattice_site": "4 at 1.95 Å"}, "size_correction_in_the_barrier_eV": -0.11, "by_the_learned_potential_alone": {"barrier_eV": 2.26, "energies_along_the_limiting_hop_without_size_correction_eV": [0.0, 0.81, 1.93, 2.37, 2.01, 0.86, 0.0], "limiting_hop_bows_by_Å": 0.4}}, "structure": {"cell": {"a": 4.498}, "sites": [["Ga", "4a", 0, 0, 0], ["N", "4c", 0.25, 0.25, 0.25]], "relaxed_in": "r²SCAN", "starting_structure": "a calculated one from the Open Quantum Materials Database"}, "ground_state": {"method": "r²SCAN", "program": "dft", "energy_above_hull_meV_per_atom": 7, "magnetic_order": "none"}, "notes_on_the_results": {"notes": ["The supercell has 54 atoms and repeats every 9.5 Å, with the crystal's lattice held. The vacancy is made by removing Ga³⁺, against a uniform background charge, so no polaron goes with it. A real vacancy may take a lower charge than that. The lattice is r²SCAN's, and HSE06's own could give another barrier. The potential has no notion of charge, so its own energies may be those of another charge.", "For comparison, r²SCAN by the DFT code puts the limiting saddle 2.06 eV above the same form of the vacancy, with the same correction for the cell's size, where HSE06 has 2.13.", "On the vacancy and the saddle as r²SCAN had relaxed them, HSE06 found forces of 0.04 and 0.03 eV/Å (rms), for which the change from relaxing, under 0.02 eV, was only estimated.", "In the supercell the potential has 2.37 eV for the saddle that limits its own easiest path, and on the same structures, with no atom moved, a second potential, PET-OMat, has 2.22 eV.", "The search follows a limited number of forms and hops, and can miss a lower path. Of 2 candidate hops, 1 was followed to a saddle.", "The remaining notes are on the crystal's structure and ground state.", "The crystal lies 7 meV per atom above another structure of this formula, one from the Materials Project in space group P6_3mc."]}, "run_times": {"this_property": ["HSE06 single point, 3 runs: from 3 s (2 atoms, 6×6×6 k-mesh) to 22 s (53 atoms, 1 k-point, charged cell) on 16 vCPUs (AMD EPYC), summing to 47 s.", "r²SCAN single point, 11 runs: from 2 s (2 atoms, 6×6×6 k-mesh) to 13 s (53 atoms, 1 k-point, charged cell) on 4 vCPUs, summing to 2.0 min.", "The learned potential PET-MAD, relaxations and nudged elastic bands for a vacancy's hops, then single points of the smaller cell in PET-OMat (53 atoms, at least 1 path, minima and saddles relaxed again with 323 atoms): 73 s on 16 vCPUs (AMD EPYC).", "The learned potential PET-MAD, finite-difference Hessian to precondition DFT's steps, 2 runs (53 atoms): 39 to 45 s each on 4 vCPUs (AMD EPYC).", "Together these used 46 vCPU-minutes."]}}